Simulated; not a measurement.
{"formula": "Sr2MgAu4Ge3", "space_group": "P-4m2", "property": "electric field gradients and quadrupole couplings", "method": {"name": "r²SCAN", "program": "dft", "known_error": "These runs use's own PAW data, which differ from the ground state's."}, "notes": ["The gradients are for atoms at rest. Vzz is the tensor's principal value of largest size. A coupling is the size of eQVzz/h, for the isotope's tabulated quadrupole moment Q (Stone, IAEA, INDC(NDS)-0833, 2021). A site's number counts its element's sites in the structure's order.", "Spin–orbit coupling is left out, which can move the gradients at and beside Au. In our tests it moved some heavy elements' by next to nothing, and Bi's in Bi₂Se₃ by over half."], "caution": "Some of these results are doubtful; see the notes after them.", "values": {"sites": {"Sr": {"Vzz_1e21_V_per_m2": 1.95, "asymmetry": 0.41, "isotope": "87Sr", "quadrupole_coupling_size_MHz": 14.4, "highest_NQR_line_MHz": 2.36}, "Mg": {"Vzz_1e21_V_per_m2": 0.21, "asymmetry": 0.0, "isotope": "25Mg", "quadrupole_coupling_size_MHz": 0.996, "highest_NQR_line_MHz": 0.299}, "Au1": {"Vzz_1e21_V_per_m2": -3.45, "asymmetry": 0.0, "Vzz_axis": "along c", "isotope": "197Au", "quadrupole_coupling_size_MHz": 45.6, "highest_NQR_line_MHz": 22.8}, "Au2": {"Vzz_1e21_V_per_m2": -1.81, "asymmetry": 0.0, "Vzz_axis": "along c", "isotope": "197Au", "quadrupole_coupling_size_MHz": 23.9, "highest_NQR_line_MHz": 12.0}, "Au3": {"Vzz_1e21_V_per_m2": 22.3, "asymmetry": 0.12, "Vzz_axis": "at right angles to c", "isotope": "197Au", "quadrupole_coupling_size_MHz": 296, "highest_NQR_line_MHz": 148}, "Ge1": {"Vzz_1e21_V_per_m2": 1.2, "asymmetry": 0.0, "isotope": "73Ge", "quadrupole_coupling_size_MHz": 5.69, "highest_NQR_line_MHz": 0.948}, "Ge2": {"Vzz_1e21_V_per_m2": 1.56, "asymmetry": 0.11, "isotope": "73Ge", "quadrupole_coupling_size_MHz": 7.38, "highest_NQR_line_MHz": 1.23}}}, "structure": {"cell": {"a": 4.456, "c": 10.938}, "sites": [["Sr", "2g", 0, 0.5, 0.2615], ["Mg", "1a", 0, 0, 0], ["Au", "1c", 0.5, 0.5, 0.5], ["Au", "1d", 0, 0, 0.5], ["Au", "2g", 0, 0.5, 0.8637], ["Ge", "1b", 0.5, 0.5, 0], ["Ge", "2g", 0, 0.5, 0.6307]], "relaxed_in": "r²SCAN", "starting_structure": "a calculated one from the Alexandria database"}, "ground_state": {"method": "r²SCAN", "program": "dft", "energy_above_hull_meV_per_atom": 26, "magnetic_order": "none"}, "notes_on_the_results": {"notes": ["At Au1, a coarser mesh of k-points changes the gradient by 7%.", "At Au2, a coarser mesh of k-points changes the gradient by 5%.", "By Löwdin's projections in the DFT code, Au1's d orbitals hold 9.61 electrons, and dxy + dx²−y² − (dxz + dyz)/2 − dz² is +0.02, with z along the axis of Vzz; Au2's d orbitals hold 9.61 electrons, and dxy + dx²−y² − (dxz + dyz)/2 − dz² is +0.02, with z along the axis of Vzz; Au3's d orbitals hold 9.64 electrons, and dxy + dx²−y² − (dxz + dyz)/2 − dz² is −0.04, with z along the axis of Vzz. These counts move charge from anions to cations, so they compare only between sites with like neighbours, and to about 0.03 electron. A positive imbalance makes Vzz more positive, but uneven p orbitals, which aren't counted, often outweigh it.", "The gradient at Au1, Au2 and Au3 is less sure than the known error says. Those of linear gold(I) were 11 to 38% too small, and those of square-planar gold(III) up to 1.9 mm/s off, most of all where the measured one is near zero.", "At Sr, Mg, Ge1 and Ge2, a coarser mesh of k-points may change the gradient by up to a quarter, or by 0.04 × 10²¹ V/m² where it is small."]}, "run_times": {"this_property": ["r²SCAN single point with electric field gradients (10 atoms, 1,960 k-points): 1.7 min on 4 vCPUs (Intel Xeon).", "r²SCAN single point with electric field gradients on a coarser k-mesh as a check (10 atoms, 784 k-points): 2.3 min on 4 vCPUs (Intel Xeon).", "r²SCAN single point (10 atoms, 384 k-points): 37 s on 4 vCPUs (AMD EPYC).", "Together these used 18 vCPU-minutes."]}}